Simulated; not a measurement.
{"formula": "NaC3H2O3N3·H2O", "space_group": "P-1", "property": "spin–orbit splittings at the band edges", "method": {"name": "r²SCAN with spin–orbit coupling", "program": "dft", "known_error": "In our tests on 11 semiconductors with no atom heavier than tellurium, r²SCAN's split-off energies were typically 5% under the measured ones (in Carrier and Wei, arXiv:cond-mat/0403409), while its gaps are usually too narrow, and its spin splittings have had only one test against measurement (Sakano et al., arXiv:1205.3005)."}, "notes": ["The bands, and so the gap, were made self-consistent with spin–orbit coupling, with no atom moved.", "The crystal has an inversion, which with time reversal keeps every level twofold, so no band's spins are split.", "Coordinates of k are in the reciprocal axes of the conventional cell.", "The remaining notes are on the crystal's structure and ground state.", "The gap in r²SCAN+rVV10 is typically 20 to 30% too narrow, by our tests."], "structure": {"cell": {"a": 3.474, "b": 9.087, "c": 9.129, "alpha": 91.43, "beta": 100.5, "gamma": 91.44}, "sites": [["Na", "2i", 0.1707, 0.3786, 0.3697], ["C", "2i", 0.1944, 0.9934, 0.3028], ["C", "2i", 0.249, 0.7309, 0.3431], ["C", "2i", 0.3857, 0.8227, 0.1233], ["O", "2i", 0.1244, 0.1184, 0.346], ["O", "2i", 0.2297, 0.6328, 0.4349], ["O", "2i", 0.4002, 0.5825, 0.7946], ["O", "2i", 0.5082, 0.1903, 0.9991], ["N", "2i", 0.1612, 0.8726, 0.3851], ["N", "2i", 0.3093, 0.9644, 0.1711], ["N", "2i", 0.3527, 0.7078, 0.2105], ["H", "2i", 0.0748, 0.8839, 0.4868], ["H", "2i", 0.3633, 0.0516, 0.1059], ["H", "2i", 0.4512, 0.6442, 0.8854], ["H", "2i", 0.5167, 0.5179, 0.1811]], "relaxed_in": "r²SCAN+rVV10", "starting_structure": "a calculated one from the Alexandria database"}, "values": {"r²SCAN_gap_without_the_coupling_eV": 5.17, "r²SCAN_gap_with_the_coupling_eV": 5.17, "valence_top_at": "near k = (0.17, 0.17, 0)", "conduction_bottom_at": "near k = (0.01, 0.29, −0.12)", "valence_spin_splitting_meV": 0, "valence_spin_splitting_coefficient_α_eV_Å": 0, "conduction_spin_splitting_meV": 0, "conduction_spin_splitting_coefficient_α_eV_Å": 0}, "measured": ["Measured: optical gap 5.06 eV (powder, UV/Vis absorption edge)."], "ground_state": {"method": "r²SCAN+rVV10", "program": "dft", "energy_above_hull_meV_per_atom": 5, "magnetic_order": "none"}, "notes_on_the_results": {"notes": ["Without the coupling, neither edge is a threefold level that lies clear of the other bands, so no split-off energy is given."]}, "run_times": {"this_property": ["r²SCAN single point, 2 runs (30 atoms): 8 s (40 k-points) and 10 s (144 k-points) on 16 vCPUs (Intel Xeon).", "r²SCAN single point with band energies, 2 runs (30 atoms, 40 k-points): 6 s (bands at 45 k-points) and 11 s (bands at 102 k-points) on 16 vCPUs (Intel Xeon).", "r²SCAN+SOC single point with band energies (30 atoms, 40 k-points, with a search for the band edges over many further k-points): 8 s on 16 vCPUs (AMD EPYC).", "Together these used 11 vCPU-minutes."]}}